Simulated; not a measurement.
{"formula": "Na3NiSn3O8", "space_group": "R-3m", "property": "magnetic ground state among collinear orders", "method": {"name": "r²SCAN+U (U = 2.4 eV on Ni)", "program": "dft", "known_error": "On oxides and halides with a U in our tests, it told rightly whether a magnet has a net moment or is an antiferromagnet in 158 of 184, missed measured ordered moments by 0.3 μB on average, and gave an order to 10 of 11 that really have none. Its competing phases and elements may have used any of our builds. Put on one zero, their energies agreed within 0.13 meV per atom in nine of ten, but about one magnetic run in fifty ended in another state."}, "notes": ["The moments are spins alone, and a site's is that within a sphere whose radius is about 0.4 of its atom's shortest bond.", "A label such as O2 counts that element's sites, in the structure's order.", "The values with spin–orbit coupling rest on a further run, with no atom moved and the spins started along c. All the others leave it out."], "caution": "Some of these results are doubtful; see the notes after them.", "structure": {"cell": {"a": 6.354, "c": 16.535}, "sites": [["Na", "9d", 0.5, 0, 0.5], ["Ni", "3a", 0, 0, 0], ["Sn", "9e", 0.5, 0, 0], ["O", "6c", 0, 0, 0.2619], ["O", "18h", 0.1661, 0.8339, 0.6027]], "relaxed_in": "r²SCAN+U (U = 2.4 eV on Ni)", "starting_structure": "a calculated one from the Alexandria database"}, "values": {"magnetic_order": "antiferromagnetic", "kind_of_order_is_decided_in_this_method": false, "net_moment_μB_per_formula_unit": 0.0, "site_moments_μB": {"Ni": [1.69, -1.69], "O2": [0.04, -0.04]}, "with_spin_orbit": {"sizes_of_spin_moments_μB": {"Ni": 1.69}}, "without_it_on_the_same_k_points": {"sizes_of_spin_moments_μB": {"Ni": 1.69}}, "list_of_orders": [{"order": "the ground state's order (spins opposed in 2/3 of the Ni–Ni pairs at 6.35 Å and 2/3 at 6.62 Å)", "energy_meV_per_magnetic_atom": -3.1}, {"order": "spins opposed in 2/3 of the Ni–Ni pairs at 6.35 Å and 1/3 at 6.62 Å", "energy_meV_per_magnetic_atom": -3.0}, {"order": "spins opposed in none of the Ni–Ni pairs at 6.35 Å and all at 6.62 Å", "energy_meV_per_magnetic_atom": -0.2}, {"order": "parallel spins", "energy_meV_per_magnetic_atom": 0}]}, "ground_state": {"method": "r²SCAN+U", "program": "dft", "energy_above_hull_meV_per_atom": 139}, "notes_on_the_results": {"notes": ["By their coarse meshes of k-points, the list's energies can be several meV off.", "The lowest calculated mixture of competing phases rests on the fitted energy of Ni, with which that metal's compounds are usually off by 0.1 eV for each of its atoms, and seldom by over 0.3. Alloys and other metal-rich compounds of Ni are left out in r²SCAN+U, and one of them might lower the mixture.", "The magnetic order is undecided, since the lowest states are too close to rank with confidence. One of them has a net moment of 2.0 μB per formula unit, and the values are for another. Spins are opposed in 2/3 of the Ni–Ni pairs at 6.35 Å and in 2/3 at 6.62 Å. The spins form alternating (012) layers, 4.6 Å apart. With its spins parallel, the net moment is 2.02 μB per formula unit, which counts the spin outside the spheres too.", "This is the lowest state found from five collinear starts. The list's distances and energies, per Ni, are from rougher runs with fewer k-points, on the structure relaxed from parallel spins. With the full k-points, and relaxed only where that promised a gain, this state lies 2.9 meV per Ni below parallel spins. Relaxing this order promised next to no gain, so its structure is the one to which the parallel start relaxed. The list leaves out the state without moments, which lies at +2132.", "The electrons with a U may settle in several states, and this is the lowest that a search found in this cell.", "The ground state's Fermi level lies about 1.8 eV above a gap of about 1.5 eV, with 2 electrons between them for every 30 atoms.", "The crystal comes out as a metal with its U, which suits insulators: a U favours moments, and an order of charges or orbitals that would open a gap can be missed."]}}